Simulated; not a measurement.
{"material": "rutile TiO₂ with 2 Ga for Ti and 1 O vacancy in 16 formula units, in the lowest arrangement found, stress-free", "wanted": "its permittivity, soft modes and gap, as a capacitor's dielectric", "series": ["rutile TiO₂ with 2 M for Ti and 1 O vacancy in 16 formula units, in the lowest arrangement found, stress-free: M changes", "rutile TiO₂ with n times 2 Ga for Ti and 1 O vacancy, in the lowest arrangement found, stress-free: the share changes", "rutile TiO₂ with 2 Ga for Ti in 16 formula units, made neutral, in the lowest arrangement found, stress-free: what makes it neutral changes"], "method": "Plane-wave PAW DFT in VASP 6.6.1 (a patched build, r10), at 0 K and without spin, in a neutral periodic cell, Ti₁₄Ga₂O₃₁. It has a cutoff of 600 eV, mostly the GW potentials, a correction for Pulay stress, and 8 k-points, moved a quarter of a step off Γ. The learned potential PET-MAD relaxed all 44 distinct arrangements of the added and missing atoms. It then searched for distortions from 218 shaken starts, and PBEsol relaxed its lowest 6 minima and went on from the lowest. The arrangements had two searches, of which the second and longer favoured symmetric ones, and replaced the first only if PBEsol put it 3 meV per formula unit lower. Each functional relaxed the atoms and the lattice itself, and went on downhill wherever a vibration at Γ was unstable, alone or with a strain, whose stiffness was taken from the learned potential. So only distortions with this cell's period were tried. Force constants are by central differences: along all 138 directions in PBEsol, and along the soft and polar ones (20 in r²SCAN+rVV10 and 20 in the LDA) in the others, with PBEsol's between the rest. Optical permittivities and Born charges are by perturbation theory, which VASP doesn't have for meta-GGAs. So each permittivity that is labelled r²SCAN+rVV10 has that functional's structure and forces, but PBEsol's optical part and Born charges on that structure. For fields of 1 MV/cm, the atoms are relaxed at fixed strain under the field's forces on their zero-field Born charges, with the symmetry that the field leaves. Gaps are on a finer mesh through Γ. A hybrid's is for the r²SCAN+rVV10 structure, as PBEsol's gap there plus the hybrid's change from it on a coarse mesh. The dielectric-dependent hybrid is PBE0 with its share of exact exchange set to 1 over PBEsol's mean optical permittivity there. In r²SCAN+rVV10 the force on an atom of Ga has a numerical ripple as it crosses the real-space grid. That was measured by sliding the whole crystal rigidly, at one k-point, and taken off the force constants, though some of it remains in the structure and in the values in a field. ", "definitions": "Permittivities are relative and at fixed strain, for one domain with classical ions at 0 K, and have no part from moving walls, hopping defects or carriers. a, b and c are the conventional axes of the ideal rutile structure, as this cell deforms them. Where it shears them, values along a, b and c are along the three perpendicular directions that lie nearest to them. A mean is a third of the trace. A numerical range is for every force constant being 0.1 eV/Å² stiffer or softer, and a permittivity is given as over a value where a direction that carries a dipole is too flat to resolve. The permittivity between two fields is the change in electric displacement over the change in field, each applied to the relaxed cell. An axis's soft mode is the lowest transverse vibration that gives at least a tenth of the ions' permittivity along it, or else the one that gives most. Where several give about a tenth, a slight change in the forces can change which that is. A negative frequency is an imaginary one. A polar distortion is one that allows a polarisation which the ions on their ideal sites wouldn't, and may be only a dopant's off-centring. Shifts are from the nearest ideal sites, less the anions' mean shift. Their polarisation has no part from the electrons, and includes that of the atoms that move around a dopant or vacancy, which isn't ferroelectricity. Space groups hold within 0.012 Å, and coordinations are Hoppe's effective ones. A cell's framework is the bonds of the cations on Ti's sites, up to 1.3 times each one's mean length. The cell counts as its phase while it keeps most of the ideal framework's bonds, gains few others, and keeps roughly its shape, so it may be tilted, distorted, or rebuilt around a dopant.", "known_errors": ["Against measurements, where the first method is judged by marks that were set beforehand. In these checks alone, a cell with any polar distortion counts as having a 1/ε of 0, since none of the measured crystals is ferroelectric.", "1/ε of rutile, anatase, SnO₂ and GeO₂ at room temperature, in r²SCAN+rVV10, PBEsol and the LDA: 7 values are off by a mean 27%, 31% and 21%, or with signs −23%, −31% and −19% (mark 20%). That misses.", "1/ε of rutile, titanates and BaZrO₃ under 50 K, in r²SCAN+rVV10, PBEsol and the LDA: 6 values are off by a mean 32%, 49% and 31%, or with signs −27%, −49% and −2.7% (mark 20%). That misses.", "1/ε between undoped oxides or their axes, in r²SCAN+rVV10, PBEsol and the LDA: 20 changes are off by 23%, 24% and 26% of their mean size (mark 50%); the sign is right in 20, 20 and 20 of 20 (mark 80%). That passes. Scored again afterwards, with each polar cell's own permittivity: 20 changes are off by 24%, 26% and 26% of their mean size; the sign is right in 20, 19 and 20 of 20.", "1/ε with doping or alloying, in rutile, perovskites and MgO, where Al in rutile has only a sign, in r²SCAN+rVV10, PBEsol and the LDA: 7 changes are off by 132%, 122% and 136% of their mean size (mark 50%); the sign is right in 8, 5 and 7 of 10 (mark 80%). That misses. Scored again afterwards, with each polar cell's own permittivity: 7 changes are off by 62%, 72% and 63% of their mean size; the sign is right in 8, 6 and 7 of 10.", "SrTiO₃'s permittivity between ±1 MV/cm at room temperature, from a fit that is probably extrapolated, and which of two directions in rutile a field lowers more, in r²SCAN+rVV10, PBEsol and the LDA: 1 value is off by 39%, 54% and 17%, or with signs 39%, 54% and 17% (mark 30%); the sign is right in 1, 1 and 1 of 1 (mark 100%). That misses.", "Undoped oxides' soft modes at room temperature, in r²SCAN+rVV10, PBEsol and the LDA: 11 values are off by a mean 17%, 27% and 15%, or with signs −14%, −27% and −9% (mark 15%). That misses.", "Undoped oxides' lattice constants at room temperature, in r²SCAN+rVV10, PBEsol and the LDA: 12 values are off by a mean 0.2%, 0.3% and 1.2%, or with signs −0.2%, −0.3% and −1.2% (mark 0.5%). That passes.", "Undoped oxides' optical permittivity, which for the first method is PBEsol's on its structure, in r²SCAN+rVV10, PBEsol and the LDA: 7 values are off by a mean 15%, 16% and 15%, or with signs 15%, 16% and 15% (mark 10%). That misses.", "Undoped oxides' gaps, mostly optical ones, in HSE06, the dielectric-dependent hybrid, r²SCAN+rVV10, PBEsol and the LDA: 18 values are off by a mean 8%, 6%, 29%, 42% and 40%, or with signs −2.6%, 3.0%, −29%, −42% and −40% (mark 10%); 11 changes are off by 38%, 20%, 38%, 48% and 43% of their mean size (mark 50%); the sign is right in 10, 11, 10, 9 and 10 of 11 (mark 80%). That passes.", "Undoped rutile TiO₂ is much too soft here. Its permittivity in r²SCAN+rVV10 is about 270 along a and 440 along c, against a measured 90 and 167 at room temperature, and 115 and 251 at 4 K (Samara and Peercy). So it probably turns polar too readily with strain or dopants. In PBEsol even the stress-free crystal distorts, by its vibration at (½, ½, ¼), which the real one doesn't.", "A ferroelectric cell's permittivity is that of one frozen domain. So a dopant or strain that makes it more polar can lower it here, and yet raise it at room temperature, by bringing the Curie point nearer. No such permittivity has a check against measurements.", "A finer k-mesh moved a soft mode's force constant by up to 0.1 eV/Å² in rutile, anatase and SrTiO₃, which is about 3% of a permittivity of 100, and 30% of one of 1,000. Equivalent axes can differ by as much. Four cases were repeated whole on finer meshes, which moved their gaps by under 1%.", "In the first 63 repeats in Quantum ESPRESSO, with other potentials, PBEsol's 1/ε differed by a median 3%. Soft crystals differed more: KTaO₃'s permittivity was about 330 here and 2,500 there, and BaO's 109 and 75.", "A doped cell is one arrangement, and not an average over them. So the arrangement, and the cell's shape, can decide the sign of a change, and of a trend with the share.", "The learned potential slightly favours polar forms. Of the first 135 cells that were searched again from another seed, two ended lower, by 1 and 4 meV per formula unit. "], "doubts": ["Some of these results are doubtful; see the notes after them."], "static_permittivity_along_a_b_c": {"r²SCAN+rVV10": [144, 144, 482], "PBEsol": [155, 155, 241], "LDA": [112, 112, 347]}, "mean_static_permittivity": {"r²SCAN+rVV10": 257, "PBEsol": 183, "LDA": 191}, "principal_static_permittivities": {"r²SCAN+rVV10": [89.7, 198, 483], "PBEsol": [99.2, 145, 306], "LDA": [81.0, 143, 348]}, "optical_permittivity_along_a_b_c": {"PBEsol on the r²SCAN+rVV10 structure": [6.46, 6.46, 7.83], "PBEsol": [6.38, 6.38, 7.69], "LDA": [6.5, 6.5, 7.86]}, "along c (the most polarisable axis in PBEsol)": {"static_permittivity's_numerical_range": {"r²SCAN+rVV10": [400, 620], "PBEsol": [220, 269], "LDA": [307, 401]}, "permittivity_between_fields_of_±1_MV_per_cm": {"r²SCAN+rVV10": 233, "PBEsol": 289, "LDA": 212}, "polarisation_gained_in_each_field_uC_per_cm2": {"r²SCAN+rVV10": [24.98, 16.12], "PBEsol": [38.88, 12.11], "LDA": [21.31, 15.98]}, "energy_stored_in_each_field_J_per_cm3": {"r²SCAN+rVV10": [8.15, 6.31], "PBEsol": [8.41, 5.24], "LDA": [8.34, 6.56]}}, "soft_mode_along_a_b_c_per_cm": {"r²SCAN+rVV10": [63, 63, 48], "PBEsol": [58, 58, 58], "LDA": [70, 70, 61]}, "its_share_of_the_ions'_permittivity": {"r²SCAN+rVV10": [0.46, 0.46, 0.65], "PBEsol": [0.48, 0.48, 0.28], "LDA": [0.35, 0.35, 0.58]}, "the_cell's_lowest_and_highest_optical_vibration_per_cm": {"PBEsol": [58, 852]}, "gap_eV": {"r²SCAN+rVV10": 2.35, "PBEsol": 2.01, "LDA": 1.94, "HSE06": 3.53, "dielectric-dependent hybrid": 3.28}, "dielectric-dependent_hybrid's_share_of_exact_exchange": 0.145, "space_group": {"r²SCAN+rVV10": "Cm, whose arrangement is itself polar", "PBEsol": "Cm, whose arrangement is itself polar", "LDA": "Cm, whose arrangement is itself polar"}, "a_b_c_A": {"r²SCAN+rVV10": [4.583, 4.583, 2.958], "PBEsol": [4.595, 4.595, 2.949], "LDA": [4.55, 4.55, 2.927]}, "angles_deg": {"r²SCAN+rVV10": [89.9, 89.9, 89.1], "PBEsol": [89.8, 89.8, 89.0], "LDA": [89.9, 89.9, 89.1]}, "volume_per_formula_unit_A3": {"r²SCAN+rVV10": 31.06, "PBEsol": 31.13, "LDA": 30.3}, "mean_polar_shift_of_Ti_along_a_b_c_A": {"r²SCAN+rVV10": [-0.017, -0.017, -0.03], "PBEsol": [-0.02, -0.02, -0.057], "LDA": [-0.014, -0.014, -0.025]}, "polarisation_of_the_ions'_shifts_by_formal_charges_uC_per_cm2": {"r²SCAN+rVV10": 4.6, "PBEsol": 9.5, "LDA": 3.7}, "what_explains_them_in_r²SCAN+rVV10": {"by_element": {"Ti": {"mean_bond_A": 1.943, "shortest_bond_A": 1.746, "coordination": 5.7, "largest_shift_A": 0.35, "mean_PBEsol_born_charge_along_a_b_c_e": [5.65, 5.65, 7.23]}, "Ga": {"mean_bond_A": 1.938, "shortest_bond_A": 1.854, "coordination": 5.4, "largest_shift_A": 0.3, "mean_PBEsol_born_charge_along_a_b_c_e": [4.11, 4.11, 3.47]}, "O": {"largest_shift_A": 0.18, "mean_PBEsol_born_charge_along_a_b_c_e": [-2.82, -2.82, -3.49]}}, "framework's_bonds": {"ideal": 93, "lost": 0, "new": 0}, "cations_on_the_sites_beside_each_anion_vacancy": ["Ga Ti Ti"], "valence_edge": {"over_the_mean_potential_at_the_oxygen_cores_eV": 122.74, "elements'_shares": {"O": 0.98}}, "conduction_edge": {"over_the_mean_potential_at_the_oxygen_cores_eV": 125.09, "elements'_shares": {"Ti": 0.94}}}, "changes": {"from": "rutile TiO₂, stress-free", "1000 over the mean static permittivity": {"r²SCAN+rVV10": 0.8, "PBEsol": 3.4, "LDA": 1.1, "methods_agree_on_the_sign": "yes"}, "the permittivity between fields of ±1 MV/cm along the most polarisable axis": {"r²SCAN+rVV10": -71.0, "PBEsol": -126.0, "LDA": -60.0, "methods_agree_on_the_sign": "yes"}, "the gap, in eV": {"r²SCAN+rVV10": 0.14, "PBEsol": 0.14, "LDA": 0.1, "HSE06": 0.13, "dielectric-dependent hybrid": 0.28, "methods_agree_on_the_sign": "yes"}}, "r²SCAN+rVV10_structure": {"cell_A": [[4.626, 4.626, 5.926], [4.613, 4.613, -5.905], [-4.553, 4.54, -5.916]], "fractional_positions": {"Ti": "0.1237 0.3747 0.0011; 0.9957 0.9981 0.0017; 0.3725 0.1227 0.0028; 0.1313 0.9137 0.5000; 0.9779 0.4734 0.5000; 0.2644 0.2710 0.5000; 0.4968 0.9977 0.5000; 0.8567 0.1108 0.5000; 0.2489 0.7451 0.0080; 0.6226 0.8758 0.9989; 0.4940 0.4998 0.9983; 0.8698 0.6255 0.9972; 0.7410 0.2531 0.9920; 0.7539 0.7438 0.5000", "Ga": "0.4081 0.6335 0.5000; 0.6216 0.3717 0.5000", "O": "0.0925 0.1122 0.5000; 0.2242 0.2882 0.6938; 0.4697 0.0284 0.6937; 0.0304 0.4820 0.3062; 0.0967 0.5964 0.9996; 0.2759 0.2222 0.3063; 0.1521 0.1513 0.9996; 0.3496 0.3435 0.0057; 0.5971 0.0961 0.0004; 0.0252 0.9700 0.8057; 0.2728 0.7219 0.7971; 0.3437 0.8441 0.5000; 0.5220 0.4739 0.7987; 0.2233 0.7725 0.2013; 0.4029 0.4101 0.5000; 0.6184 0.5952 0.5000; 0.7780 0.2199 0.8081; 0.4699 0.5280 0.1919; 0.6460 0.1473 0.5000; 0.8432 0.3393 0.5000; 0.7196 0.2757 0.1943; 0.9757 0.0189 0.2029; 0.7230 0.7758 0.6940; 0.9847 0.5280 0.6936; 0.5291 0.9698 0.3060; 0.4021 0.9013 0.9997; 0.7912 0.7215 0.3064; 0.6525 0.6509 0.0004; 0.8439 0.8492 0.9943; 0.9024 0.4010 0.0003; 0.9109 0.9023 0.5000"}}, "notes_on_the_results": {"doubts": ["In r²SCAN+rVV10 a vibration that carries a dipole is so soft that the static permittivity along c (the most polarisable axis in PBEsol) is uncertain by more than 20%.", "The functionals differ more than twofold on the polarisation of its ions' shifts, so their static permittivities are for different states.", "In r²SCAN+rVV10 and PBEsol a field of 1 MV/cm seems to switch the cell to another polarisation or form, which may even lie slightly lower, so the permittivity between the fields includes that jump, and may not be reversible.", "In r²SCAN+rVV10, PBEsol and the LDA the cell is polar, so its permittivity may be a frozen ferroelectric's, and far from that at room temperature."]}, "run_times": ["a search with the learned potential PET-MAD, 4 runs (47 atoms): 177 to 493 s each on 16 vCPUs (AMD EPYC, Intel Xeon).", "a search with the learned potential PET-MAD, 4 runs (47 atoms): 266 to 591 s each on 32 vCPUs (AMD EPYC).", "PBEsol relaxation in VASP, 23 runs (47 atoms): 90 to 1,007 s each on 32 vCPUs (AMD EPYC, Intel Xeon).", "PBEsol forces on displaced atoms in VASP, 17 runs (47 atoms): 1,057 to 3,250 s each on 32 vCPUs (AMD EPYC, Intel Xeon).", "r²SCAN+rVV10 relaxation in VASP, 6 runs (47 atoms): 700 to 2,482 s each on 32 vCPUs (AMD EPYC, Intel Xeon).", "PBEsol permittivity and Born charges by perturbation theory in VASP, 3 runs (47 atoms): 2,607 to 4,009 s each on 32 vCPUs (AMD EPYC).", "r²SCAN+rVV10 forces on displaced atoms in VASP, 13 runs (47 atoms): 1,058 to 2,020 s each on 32 vCPUs (AMD EPYC, Intel Xeon).", "r²SCAN+rVV10 forces on a crystal that slides across the grid in VASP, 4 runs (47 atoms): 885 to 3,929 s each on 16 vCPUs (AMD EPYC).", "r²SCAN+rVV10 relaxation under constant forces in VASP, 7 runs (47 atoms): 2,094 to 3,211 s each on 32 vCPUs (AMD EPYC, Intel Xeon).", "r²SCAN+rVV10 levels on a fine mesh in VASP (47 atoms): 1,908 s on 32 vCPUs (AMD EPYC).", "PBEsol relaxation under constant forces in VASP, 4 runs (47 atoms): 425 to 1,330 s each on 32 vCPUs (AMD EPYC).", "PBEsol levels on a fine mesh in VASP, 5 runs (47 atoms): 801 to 1,019 s each on 32 vCPUs (AMD EPYC, Intel Xeon).", "LDA relaxation in VASP, 4 runs (47 atoms): 160 to 1,028 s each on 32 vCPUs (AMD EPYC, Intel Xeon).", "LDA forces on displaced atoms in VASP, 6 runs (47 atoms): 363 to 1,526 s each on 32 vCPUs (AMD EPYC).", "LDA permittivity and Born charges by perturbation theory in VASP (47 atoms): 3,520 s on 32 vCPUs (Intel Xeon).", "LDA relaxation under constant forces in VASP, 2 runs (47 atoms): 1,065 to 1,092 s each on 32 vCPUs (AMD EPYC).", "LDA levels on a fine mesh in VASP (47 atoms): 850 s on 32 vCPUs (AMD EPYC).", "HSE06 single point in VASP, 4 runs (47 atoms): 1,591 to 3,161 s each on 32 vCPUs (AMD EPYC, Intel Xeon).", "dielectric-dependent hybrid single point in VASP (47 atoms): 1,665 s on 32 vCPUs (AMD EPYC)."]}